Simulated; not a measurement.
{"formula": "Ag5Ga2Al2", "space_group": "C2/m", "property": "plasma frequency and Fermi velocity", "method": {"name": "r²SCAN", "program": "The DFT code and BoltzTraP2 26.3.1", "known_error": "In our tests on 28 metals, its plasma frequencies missed the measured ones by 13% in the median and were mostly too high, most of all in the magnets Fe and FeSn, at 1.7 and 2.6 times the measured."}, "notes": ["BoltzTraP2 interpolated the bands from 2953 irreducible k-points. The sums over the Fermi surface are at 300 K, without spin–orbit coupling. The plasma frequency is Drude's, unscreened. All electrons are taken to have one mean free path λ, which isn't calculated. Correlations that make electrons heavier are left out."], "structure": {"cell": {"a": 14.082, "b": 2.946, "c": 7.581, "beta": 103.48}, "sites": [["Ag", "2a", 0, 0, 0], ["Ag", "4i", 0.1485, 0, 0.535], ["Ag", "4i", 0.3382, 0, 0.7838], ["Ga", "4i", 0.1722, 0, 0.9009], ["Al", "4i", 0.4882, 0, 0.3151]], "relaxed_in": "r²SCAN", "starting_structure": "a calculated one from the Alexandria database"}, "values": {"plasma_frequency_eV": 6.23, "rms_fermi_velocity_1e5_m_per_s": 9.48, "resistivity_times_mean_free_path_1e-16_ohm_m2": 12.9, "lowest_plasma_frequency_eV": 5.6, "highest_plasma_frequency_eV": 6.82, "resistivity_times_mean_free_path_along_best_axis_1e-16_ohm_m2": 11.5, "resistivity_times_mean_free_path_along_worst_axis_1e-16_ohm_m2": 15.4}, "ground_state": {"method": "r²SCAN", "program": "dft", "energy_above_hull_meV_per_atom": 89, "magnetic_order": "none"}, "notes_on_the_results": {"notes": ["The plasma frequency is 6.82 eV at 12° from [101], 6.21 along b and 5.60 at 22° from [10−1], with a root mean square of 6.23. On their own k-mesh, these sums have 0.28 states per eV and atom at the Fermi level.", "The resistivity times λ is 11.5 × 10⁻¹⁶ Ω m² at 9° from [101], 12.5 along b and 15.4 at 25° from [10−1], with a harmonic mean of 12.9."]}, "run_times": {"this_property": ["r²SCAN single point with band energies, 9 runs (9 atoms, 360 k-points): from 8 s (bands at 138 k-points) to 22 s (bands at 1,006 k-points) on 16 vCPUs, summing to 2.2 min.", "BoltzTraP2, band interpolation and Boltzmann transport, 4 runs (9 atoms, 5 bands): from 14 s (414 irreducible k-points) to 74 s (2,953 irreducible k-points) on 4 vCPUs (AMD EPYC), summing to 2.0 min.", "Together these used 44 vCPU-minutes."]}}